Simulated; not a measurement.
{"formula": "Na2AcOsO6", "space_group": "P2_1/c", "property": "relaxed structure and formation energy", "method": {"name": "r²SCAN", "program": "dft", "known_error": "On oxides and halides in our tests, it missed measured formation enthalpies by 0.07 eV per atom and volumes by 1% on average."}, "notes": ["A learned potential took the relaxation's first steps, and DFT finished it. No distortion of lower symmetry was looked for, except any that an order of spins or orbitals brings, so the crystal may be unstable against one.", "The values with spin–orbit coupling rest on a further run, with no atom moved and the spins started along c. All the others leave it out.", "The hull is built from a list of measured and predicted phases of these elements, in the same method. Most of those were relaxed by a learned potential and then loosely by DFT, which in a few left the potential's cell as it was.", "In our tests the cohesive energies of 22 transition metals missed by 0.4 eV per atom on average, and a compound carries its elements' errors in proportion.", "The states at the Fermi level are averaged over about 0.1 eV.", "A label such as O1 counts that element's sites, in the structure's order.", "The formation energy is relative to bcc Na, fcc Ac, hcp Os and O₂ molecules.", "Our list of phases has no other structure of this formula, so none was compared.", "Actinium has no stable isotope, so this crystal is radioactive.", "Without a U, r²SCAN can turn an insulating oxide or halide with moments into a metal.", "The magnetic orders were compared without spin–orbit coupling, which is strong on Os, and can change which is lowest.", "r²SCAN can give a metal moments that are too large, or that the real one lacks, and can choose the wrong order."], "caution": "Some of these results are doubtful; see the notes after them.", "structure": {"cell": {"a": 5.649, "b": 5.979, "c": 9.938, "beta": 124.25}, "sites": [["Na", "4e", 0.2279, 0.0411, 0.7311], ["Ac", "2a", 0, 0, 0], ["Os", "2d", 0.5, 0, 0.5], ["O", "4e", 0.1783, 0.1556, 0.4617], ["O", "4e", 0.2789, 0.7384, 0.4213], ["O", "4e", 0.3947, 0.0734, 0.2874]], "relaxed_in": "r²SCAN", "before_relaxation": {"source": "a calculated one from the Alexandria database", "space_group": "P2_1/c", "cell": {"a": 5.752, "b": 6.015, "c": 10.125, "beta": 124.56}, "sites": [["Na", "4e", 0.2339, 0.0387, 0.7374], ["Ac", "2a", 0, 0, 0], ["Os", "2d", 0.5, 0, 0.5], ["O", "4e", 0.1803, 0.1593, 0.4593], ["O", "4e", 0.2808, 0.7335, 0.4305], ["O", "4e", 0.3869, 0.0595, 0.2853]]}}, "values": {"formation_energy_eV_per_atom": -1.972, "energy_above_hull_meV_per_atom": 63, "cohesive_energy_eV_per_atom": 5.06, "band_gap_eV": 0.0, "states_at_fermi_level_per_eV_per_atom": 0.32, "unenhanced_sommerfeld_coefficient_mJ_per_K2_per_mol_of_atoms": 0.76, "density_g_per_cm3": 6.69, "volume_Å3_per_atom": 13.87, "magnetic_order": "ferromagnetic", "kind_of_order_is_decided_in_this_method": false, "net_moment_μB_per_formula_unit": 1.0, "formation_energy_with_spin_orbit_eV_per_atom": -1.976, "band_gap_with_spin_orbit_eV": 0.0, "states_at_fermi_level_with_spin_orbit_per_eV_per_atom": 0.35, "dimensions_of_bonding": 3, "is_polar": false, "nearest_neighbours_Å": {"Os–O": 1.88, "Na–O": 2.32, "Ac–O": 2.41}, "neighbours": {"Na": "7 O (6 at 2.32 to 2.71 and 1 at 3.06 Å) [1 more O at 3.20 Å]", "Ac": "6 O (2 at 2.41, 2 at 2.48 and 2 at 2.55 Å) [AcO₆ octahedron, angles 81 to 99°]", "Os": "6 O (4 at 1.88 and 2 at 1.90 Å) [OsO₆ octahedron]", "O1": "1 Os at 1.88 Å, 3 Na (1 at 2.32, 1 at 2.62 and 1 at 3.06 Å) and 1 Ac at 2.41 Å", "O2": "1 Os at 1.88 Å, 2 Na at 2.42 and 2.71 Å and 1 Ac at 2.55 Å", "O3": "1 Os at 1.90 Å, 2 Na at 2.34 and 2.43 Å and 1 Ac at 2.48 Å"}, "shortest_distances_of_other_pairs_Å": {"Na–Ac": 3.34, "Na–Os": 3.41, "Na–Na": 3.83}, "lowest_mixture_of_other_formulas": [{"formula": "NaAc2OsO6", "space_group": "P2_1/c", "share_of_atoms": 0.333, "formation_energy_eV_per_atom": -2.652, "structure_is_by_analogy": true}, {"formula": "Na3OsO5", "space_group": "P3_121", "share_of_atoms": 0.3, "formation_energy_eV_per_atom": -1.554, "structure_is_from": "the Materials Project"}, {"formula": "Na2OsO5", "space_group": "Cc", "share_of_atoms": 0.267, "formation_energy_eV_per_atom": -1.409, "structure_is_from": "Alexandria"}, {"formula": "Ac2O2(O2)", "space_group": "C2/m", "share_of_atoms": 0.1, "formation_energy_eV_per_atom": -3.087, "structure_is_by_analogy": true}], "energy_above_that_mixture_meV_per_atom": 63}, "notes_on_the_results": {"notes": ["Through its 7 O, Na shares a face with 1 Ac, edges with 3 Na, 1 Ac and 3 Os, and corners with 4 Na, 2 Ac and 1 Os. Through its 6 O, Ac shares faces with 2 Na, edges with 2 Na, and corners with 4 Na and 6 Os. Through its 6 O, Os shares edges with 6 Na, and corners with 2 Na and 6 Ac.", "The magnetic order is undecided, since the lowest states are too close to rank with confidence."]}, "run_times": {"relaxation_and_ground_state": ["The learned potential PET-MAD, first guess at the structure, which DFT may not use (20 atoms): 12 s on 4 vCPUs (Intel Xeon).", "r²SCAN single point, 2 runs (20 atoms): 45 s (96 k-points, light settings) and 1.8 min (36 k-points, spin-polarised) on 4 vCPUs (Intel Xeon).", "r²SCAN single point, 14 runs (spin-polarised): from 25 s (20 atoms, 100 k-points, light settings) to 4.8 min (80 atoms, 24 k-points, light settings) on 16 vCPUs (Intel Xeon), summing to 23 min.", "r²SCAN relaxation, 2 runs (spin-polarised): 5.7 min (40 atoms, 80 k-points, 6 steps) and 7.2 min (20 atoms, 150 k-points, 11 steps) on 16 vCPUs (Intel Xeon).", "r²SCAN single point with band energies, 2 runs (20 atoms, 336 k-points, spin-polarised): 1.9 min (bands at 46 k-points) and 3.0 min (bands at 241 k-points) on 16 vCPUs (Intel Xeon).", "r²SCAN single point with density of states (20 atoms, 80 k-points, 640-point k-mesh for the density of states, spin-polarised): 74 s on 16 vCPUs (Intel Xeon).", "r²SCAN+SOC single point with density of states (20 atoms, 80 k-points, 640-point k-mesh for the density of states): 12 min on 16 vCPUs (Intel Xeon).", "Together these used 15 vCPU-hours."]}}